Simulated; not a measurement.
{"formula": "Zr6PdSb2", "space_group": "P-62m", "property": "relaxed structure and formation energy", "method": {"name": "r²SCAN", "program": "dft", "known_error": "On compounds other than oxides and halides in our tests, it missed measured formation enthalpies by 0.06 eV per atom and volumes by 1.6% on average. Its competing phases and elements may have used any of our builds. Put on one zero, their energies agreed within 0.13 meV per atom in nine of ten, but about one magnetic run in fifty ended in another state."}, "notes": ["A learned potential took the relaxation's first steps, and DFT finished it. No distortion of lower symmetry was looked for, except any that an order of spins or orbitals brings, so the crystal may be unstable against one.", "The values with spin–orbit coupling rest on a further run, with no atom moved. All the others leave it out.", "The hull is built from a list of measured and predicted phases of these elements, in the same method. Most of those were relaxed by a learned potential and then loosely by DFT, which in a few left the potential's cell as it was.", "In our tests the cohesive energies of 22 transition metals missed by 0.4 eV per atom on average, and a compound carries its elements' errors in proportion.", "The states at the Fermi level are averaged over about 0.1 eV.", "A label such as Zr1 counts that element's sites, in the structure's order.", "The formation energy is relative to ω-Zr (lower in r²SCAN than its usual form), fcc Pd (ferromagnetic in r²SCAN, unlike the real metal; the moments lower that metal by about 10 meV per Pd atom) and rhombohedral Sb.", "Our list of phases has no other structure of this formula, so none was compared."], "values": {"formation_energy_eV_per_atom": -0.683, "energy_above_hull_meV_per_atom": 0, "cohesive_energy_eV_per_atom": 5.5, "band_gap_eV": 0.0, "states_at_fermi_level_per_eV_per_atom": 0.67, "unenhanced_sommerfeld_coefficient_mJ_per_K2_per_mol_of_atoms": 1.59, "density_g_per_cm3": 7.53, "volume_Å3_per_atom": 21.98, "magnetic_order": "none", "formation_energy_with_spin_orbit_eV_per_atom": -0.683, "band_gap_with_spin_orbit_eV": 0.0, "states_at_fermi_level_with_spin_orbit_per_eV_per_atom": 0.67, "dimensions_of_bonding": 3, "is_polar": false, "nearest_neighbours_Å": {"Zr–Pd": 2.7, "Zr–Sb": 3.0}, "neighbours": {"Zr1": "4 Sb at 3.02 Å, 1 Pd at 3.19 Å and 8 Zr (2 at 3.27, 4 at 3.35 and 2 at 3.70 Å)", "Zr2": "2 Pd at 2.70 Å (87° apart), 2 Sb at 3.00 Å and 10 Zr at 3.27 to 3.70 Å", "Pd": "9 Zr (6 at 2.70 and 3 at 3.19 Å)", "Sb": "9 Zr (3 at 3.00 and 6 at 3.02 Å)"}, "shortest_distances_of_other_pairs_Å": {"Pd–Pd": 3.7, "Sb–Sb": 3.7}, "lowest_mixture_of_other_formulas": [{"formula": "Zr2Sb", "space_group": "I4/mmm", "share_of_atoms": 0.667, "formation_energy_eV_per_atom": -0.745, "structure_is_from": "the Materials Project"}, {"formula": "Zr2Pd", "space_group": "I4/mmm", "share_of_atoms": 0.333, "formation_energy_eV_per_atom": -0.49, "structure_is_from": "the Materials Project"}], "energy_above_that_mixture_meV_per_atom": -23}, "structure": {"cell": {"a": 7.852, "c": 3.705}, "sites": [["Zr", "3f", 0.4064, 0, 0], ["Zr", "3g", 0.7497, 0, 0.5], ["Pd", "1a", 0, 0, 0], ["Sb", "2d", "1/3", "2/3", 0.5]], "relaxed_in": "r²SCAN", "before_relaxation": {"source": "a calculated one from the Open Quantum Materials Database", "space_group": "P-62m", "cell": {"a": 7.879, "c": 3.696}, "sites": [["Zr", "3f", 0.4057, 0, 0], ["Zr", "3g", 0.7478, 0, 0.5], ["Pd", "1a", 0, 0, 0], ["Sb", "2d", "1/3", "2/3", 0.5]]}}, "notes_on_the_results": {"notes": ["The relaxed crystal is itself among the listed phases, one built by analogy with a form of Zr₆PtSb₂.", "No lower state came from starting with parallel or opposed spins."]}, "run_times": {"relaxation_and_ground_state": ["The learned potential PET-MAD, first guess at the structure, which DFT may not use (9 atoms): 13 s on 4 vCPUs (AMD EPYC).", "r²SCAN single point, 10 runs (9 atoms): from 13 s (250 k-points, light settings) to 45 s (250 k-points, spin-polarised, light settings) on 4 vCPUs (AMD EPYC), summing to 4.2 min.", "r²SCAN single point, 2 runs (18 atoms, spin-polarised, light settings): 16 s (5×5×5 k-mesh) and 36 s (180 k-points) on 16 vCPUs (AMD EPYC).", "r²SCAN relaxation (9 atoms, 250 k-points, 5 steps): 20 s on 4 vCPUs (AMD EPYC).", "r²SCAN single point with band energies (9 atoms, 275 k-points, bands at 132 k-points): 12 s on 16 vCPUs (AMD EPYC).", "r²SCAN single point with density of states (9 atoms, 128 k-points, 1,024-point k-mesh for the density of states): 28 s on 4 vCPUs (AMD EPYC).", "r²SCAN+SOC single point with density of states (9 atoms, 128 k-points, 1,024-point k-mesh for the density of states): 27 s on 16 vCPUs (AMD EPYC).", "Together these used 45 vCPU-minutes."]}}